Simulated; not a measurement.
{"formula": "Sr4SbAsO", "space_group": "I4mm", "property": "effective masses", "method": {"name": "r²SCAN+rVV10 without spin–orbit coupling or phonons, as the bare bands' conductivity masses, averaged over each edge's carriers at 300 K", "program": "The DFT code and BoltzTraP2 26.3.1", "known_error": "In our tests against HSE06 with spin–orbit coupling, r²SCAN's mean masses were 8% off for the electrons of 12 semiconductors and 13% off for the holes of nine, which were mostly too light."}, "notes": ["A carrier's mass is the harmonic mean over directions.", "The distance to the next band is the least at one k-point, among the states within 0.1 eV of the edge.", "Spin–orbit coupling on its heavy atoms can change the masses markedly.", "Coordinates of k are in the reciprocal axes of the conventional cell.", "The remaining notes are on the crystal's structure and ground state.", "The gap in r²SCAN+rVV10 is typically 20 to 30% too narrow, by our tests.", "With spin–orbit coupling a gap in r²SCAN+rVV10 is usually too narrow, so it needn't be nearer the real one than the gap without."], "structure": {"cell": {"a": 4.871, "c": 17.063}, "sites": [["Sr", "2a", 0, 0, 0], ["Sr", "2a", 0, 0, 0.3498], ["Sr", "4b", 0, 0.5, 0.1608], ["Sb", "2a", 0, 0, 0.8039], ["As", "2a", 0, 0, 0.5317], ["O", "2a", 0, 0, 0.1465]], "relaxed_in": "r²SCAN+rVV10", "starting_structure": "a calculated one, made by putting other elements into a structure from the Materials Project or the Crystallography Open Database and relaxing it with the learned potential PET-OMat"}, "values": {"electron_mass_mₑ": 0.29, "electron_masses_by_direction_mₑ": {"in the ab plane": 0.21, "along c": 0.94}, "electron_density_of_states_mass_mₑ": 0.34, "effective_density_of_conduction_states_at_300_K_per_cm3": 4.9e+18, "conduction_bottom_at": "zone-boundary point k = (0, 0, 1)", "distance_to_the_next_conduction_band_eV": 0.44, "hole_mass_mₑ": 0.51, "hole_masses_by_direction_mₑ": {"in the ab plane": 0.35, "along c": 11}, "hole_density_of_states_mass_mₑ": 1.7, "effective_density_of_valence_states_at_300_K_per_cm3": 5.6e+19, "valence_top_at": "Γ", "distance_to_the_next_valence_band_eV": 0.0}, "ground_state": {"method": "r²SCAN+rVV10", "program": "dft", "energy_above_hull_meV_per_atom": 0, "magnetic_order": "none"}, "notes_on_the_results": {"notes": ["Two bands meet at the valence top."]}, "run_times": {"this_property": ["r²SCAN+rVV10 single point with band energies, 3 runs (7 atoms, 75 k-points): from 6 s (bands at 1 k-point) to 20 s (bands at 70 k-points) on 4 vCPUs (AMD EPYC), summing to 41 s.", "r²SCAN+rVV10 single point with band energies, 4 runs (7 atoms, 75 k-points): from 10 s (bands at 154 k-points) to 18 s (bands at 320 k-points) on 16 vCPUs (AMD EPYC), summing to 48 s.", "BoltzTraP2, band interpolation and Boltzmann transport (7 atoms, 5 bands, 479 irreducible k-points): 15 s on 4 vCPUs (AMD EPYC).", "Together these used 17 vCPU-minutes."]}}